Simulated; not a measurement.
{"formula": "Bi3SbSe6", "space_group": "P2_1/m", "property": "point defect", "of": {"defect": "Se vacancy", "site": ["Se", "2e", 0.0349, 0.25, 0.8861]}, "method": {"name": "HSE06 supercell at one k-point, with the atoms held where r²SCAN+rVV10 left them after a search in PBEsol, and corrected for its size", "program": "VASP 6.6.1, with our DFT code for the band gap and the permittivities, and pydefect 0.10.1 for the correction", "known_error": "Seven anion vacancies' levels were 0.5 eV from measured ones on average."}, "notes": ["The remaining notes are on the crystal's structure and ground state.", "The ground state's band edges weren't searched for again with spin–orbit coupling, so its gap with that may be too wide. The ground state's two gaps alone don't show whether spin–orbit coupling has inverted the bands.", "Without spin–orbit coupling, the gap in r²SCAN+rVV10 of a compound of Pb, Bi or Po can be far wider than the real one, as it is in PbTe and Bi₂Te₃.", "With spin–orbit coupling a gap in r²SCAN+rVV10 is usually too narrow, unless the bands are inverted, so it needn't be nearer the real one than the gap without."], "caution": "Some of these results are doubtful; see the notes after them.", "structure": {"cell": {"a": 12.197, "b": 4.093, "c": 12.313, "beta": 107.94}, "sites": [["Bi", "2e", 0.0451, 0.25, 0.3364], ["Bi", "2e", 0.4246, 0.25, 0.8526], ["Bi", "2e", 0.6528, 0.25, 0.5692], ["Sb", "2e", 0.8157, 0.25, 0.0231], ["Se", "2e", 0.0349, 0.25, 0.8861], ["Se", "2e", 0.2344, 0.25, 0.2616], ["Se", "2e", 0.3906, 0.25, 0.0688], ["Se", "2e", 0.431, 0.25, 0.608], ["Se", "2e", 0.752, 0.25, 0.2088], ["Se", "2e", 0.8702, 0.25, 0.5069]], "relaxed_in": "r²SCAN+rVV10", "starting_structure": "a calculated one from the Alexandria database"}, "values": {"host_band_gap_eV": 1.16, "stable_charges": [2, 0], "further_charges_may_be_stable": true, "transition_levels": [{"charges": "+2/0", "above_valence_band_eV": 0.92, "below_conduction_band_eV": 0.23}]}, "ground_state": {"method": "r²SCAN+rVV10", "program": "our DFT code", "energy_above_hull_meV_per_atom": 24, "magnetic_order": "none"}, "notes_on_the_results": {"notes": ["Charges from +4 to 0 were calculated, in a supercell of 60 atoms whose images lie 12.2 Å apart. There, at one mean-value k-point, away from Γ, VASP relaxed 16 defect structures with PBEsol, and then, with r²SCAN+rVV10, the best at each charge that the defect held. A relaxation stops, often at its first step in the second functional, once it is predicted to gain under 4 meV more in the first or 8 meV in the second, and that gain is counted. One that runs out of steps may have up to 50 meV left. The size correction (after Kumagai and Oba) uses a static permittivity taken as 27 to 88 by axis. In our DFT code's perturbation theory with r²SCAN a polar vibration is too near zero in frequency to fix the permittivity, and that vibration is taken as real and very soft. Of three sites it is on the one that is lowest at a charge of +2, by 0.13 and 0.17 eV in PBEsol. Its other charges were started only there, and on another site its levels may differ. Of the six sites that Se has, only three were calculated.", "VASP then ran HSE06 on three of the defect's structures and on the perfect cell, with the atoms held. Those are the states that were stable in r²SCAN or might become so, and the hybrid hasn't tested any other charge. The valence-band top is the perfect cell's highest level, moved by r²SCAN's step from its k-point to the true top, and the gap of 1.2 eV is HSE06's by our DFT code. These values leave out spin–orbit coupling, which narrows the ground state's gap by 0.25 eV.", "As the Fermi level rises through the gap, the defect's charge goes from +2 to 0. (+2/0) lies 0.92 eV above the valence-band top and 0.23 eV below the conduction-band bottom. It takes more than one electron at once (negative U), and there the charge +1 lies 0.22 eV higher. No negative state was found to be stable in the gap.", "Counting from the valence-band top, the study from r²SCAN+rVV10's energies, in the same gap, has (+2/0) at 0.82 eV.", "At a charge of +2, its 2 nearest Sb (at first 2.74 Å away) move about 0.45 Å outwards, and its 2 nearest Bi (at first 3.32 Å away) move about 0.1 Å outwards. At a charge of 0, its 2 nearest Sb (at first 2.74 Å away) move about 0.1 Å inwards, and its 2 nearest Bi (at first 3.32 Å away) move about 0.1 Å outwards, and two Sb have formed a bond of 2.99 Å.", "No run was made at a negative charge, since the search stops where PBEsol shows no level of the defect's own for more electrons, so such a state isn't ruled out."]}, "run_times": {"this_property": ["Our DFT code, r²SCAN single point (20 atoms, 18 k-points): 15 s on 4 vCPUs (AMD EPYC 9R14).", "Our DFT code, r²SCAN single point (20 atoms, 81 k-points): 10 s on 16 vCPUs (AMD EPYC).", "Our DFT code, r²SCAN single point with band energies, 3 runs (20 atoms, 18 k-points): from 15 s (bands at 51 k-points) to 32 s (bands at 48 k-points) on 16 vCPUs (AMD EPYC), summing to 68 s.", "Our DFT code, r²SCAN single point with band energies, 2 runs (20 atoms): 30 s (36 k-points, bands at 4 k-points) and 40 s (18 k-points, bands at 15 k-points) on 4 vCPUs.", "Our DFT code, HSE06 single point with band energies (20 atoms, 36 k-points, bands at 6 k-points): 1.7 h on 32 vCPUs (AMD EPYC).", "Our DFT code, r²SCAN DFPT Γ-point phonons, permittivity and Born charges with their ground state (20 atoms, 48 k-points, 144-point k-mesh for the density and further k-points of its own for the field's response): 13 min on 16 vCPUs (AMD EPYC).", "Our DFT code, r²SCAN DFPT Γ-point phonons with their ground state (20 atoms, 144 k-points): 9.8 min on 16 vCPUs (AMD EPYC).", "pydefect, finite-size charge corrections, 17 runs: 2 to 3 s each on 4 vCPUs, summing to 47 s.", "Its runs, timed or not, include those on the perfect crystal, and the semilocal search for the defect's structures."]}}